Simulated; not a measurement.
{"series": "Ni in place of Cu at the grain boundaries of CuAl2 (θ phase)", "what_changes": "the boundary", "about": "These values are gathered from the members' own records, and the series may have further members that aren't given here. A pair of members is compared in the methods that have both. The methods disagree on it if two put it in opposite orders, each by more than any stated margin, and it's otherwise too close to tell if one is within that margin. Signs are counted likewise. A percentage is null where the mean size is within the margin. Agreement between methods doesn't show that they're right.", "quantities": [{"quantity": "segregation energy, in eV: the guest's lowest form at the boundary less its lowest in the bulk, so negative where it's bound", "methods_and_checks": ["r²SCAN relaxations, from a learned potential's search, with the other methods as single points on those structures, scaled to their own lattices. They're at 0 K, with one guest in a small periodic cell. A guest is kept to its named sort of site, in the bulk too, though it may prefer another. In our tests on 6 cases in conducting compounds, twice the area moved the lowest segregation energy by 0.03 eV on average (3% of the mean size, and at most 0.05 eV), and the change in the work of separation by 0.02 eV on average (2% of the mean size, and at most 0.03 eV). Harder searches on other potentials found a form over 0.05 eV lower, in the bulk or at the boundary, in 1 of 20 random cases, and on the faces in 1 of 20. The wider cells were of NiAl, RuAl and TiN, the searches were in those, ZrN and TaN, and neither had a silicide or an antisite. Too few measurements could be compared to pass or fail our segregation energies in conducting compounds. Against the only one, a loosely measured free energy in NiAl, r²SCAN bound the guest too strongly, by 438% of the measured size."], "members": [{"member": "(101)[010] symmetric tilt boundary", "r²SCAN": -0.1, "PBEsol": -0.1, "RPBE": -0.1}, {"member": "(112)[1-10] symmetric tilt boundary", "r²SCAN": -0.29, "PBEsol": -0.28, "RPBE": -0.27}, {"member": "Σ5 (310)[001] symmetric tilt boundary", "r²SCAN": -0.05, "PBEsol": -0.04, "RPBE": -0.05}, {"member": "(211) twin boundary", "r²SCAN": -0.18, "PBEsol": -0.17, "RPBE": -0.16}], "agreement": {"margin": 0.05, "all methods": {"on_each_member's_sign": {"agree": 3, "disagree": 0, "too_close_to_tell": 1}, "on_each_pair's_order": {"agree": 5, "disagree": 0, "too_close_to_tell": 1}}, "PBEsol against r²SCAN": {"on_each_member's_sign": {"agree": 3, "disagree": 0, "too_close_to_tell": 1}, "on_each_pair's_order": {"agree": 5, "disagree": 0, "too_close_to_tell": 1}, "mean_difference": 0.0075, "mean_absolute_difference_as_percent_of_the_mean_size": 4.8, "mean_absolute_difference_in_changes_between_members_as_percent_of_their_mean_size": 3.8}, "RPBE against r²SCAN": {"on_each_member's_sign": {"agree": 3, "disagree": 0, "too_close_to_tell": 1}, "on_each_pair's_order": {"agree": 5, "disagree": 0, "too_close_to_tell": 1}, "mean_difference": 0.01, "mean_absolute_difference_as_percent_of_the_mean_size": 6.5, "mean_absolute_difference_in_changes_between_members_as_percent_of_their_mean_size": 10.0}}}, {"quantity": "change in the ideal work of separation, in eV for each guest, when the boundary is parted into two free faces, with the guest in its lowest form on or just under either face", "methods_and_checks": ["r²SCAN relaxations, from a learned potential's search, with the other methods as single points on those structures, scaled to their own lattices. They're at 0 K, with one guest in a small periodic cell. A guest is kept to its named sort of site, in the bulk too, though it may prefer another. In our tests on 6 cases in conducting compounds, twice the area moved the lowest segregation energy by 0.03 eV on average (3% of the mean size, and at most 0.05 eV), and the change in the work of separation by 0.02 eV on average (2% of the mean size, and at most 0.03 eV). Harder searches on other potentials found a form over 0.05 eV lower, in the bulk or at the boundary, in 1 of 20 random cases, and on the faces in 1 of 20. The wider cells were of NiAl, RuAl and TiN, the searches were in those, ZrN and TaN, and neither had a silicide or an antisite. Too few measurements could be compared to pass or fail our changes to cohesion in conducting compounds. r²SCAN had the right sign for 0 of 2 guests that mechanical tests find to strengthen NiAl's boundaries, or for 2 of 2 with the guest left where the cut finds it. No other compound was checked."], "members": [{"member": "(101)[010] symmetric tilt boundary", "r²SCAN": 0.12, "PBEsol": 0.1, "RPBE": 0.09}, {"member": "(112)[1-10] symmetric tilt boundary", "note": "So its faces are metastable, and the value of a guest that disturbs them is unsure by up to about 0.7 eV."}, {"member": "Σ5 (310)[001] symmetric tilt boundary", "r²SCAN": 0.02, "PBEsol": 0.01, "RPBE": 0.02}, {"member": "(211) twin boundary", "r²SCAN": 0.04, "PBEsol": 0.04, "RPBE": 0.04}]}]}